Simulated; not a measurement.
{"step": "Al(CH3CH(CH2)CH3)3F* → Al(CH3CH(CH2)CH3)2F* + CH3CH(CH2)CH3*", "abbreviations": {"CH3CH(CH2)CH3": "isobutyl, C4H9"}, "face": "RuAl(100)", "about": "Part of a network of reactions for the thermal atomic layer deposition of RuAl on itself. The slab was cut from the crystal at rev-vdW-DF2's lattice (a = 2.993 Å), and is 8.8 Å thick, with its lowest 57% of atoms held and Al outermost. In rev-vdW-DF2 it had the lowest surface energy of 8 endings of 5 low-index faces that aren't polar, each in its smallest cell, at chemical potentials midway between those of the film's equilibria with its two neighbouring solids. In rev-vdW-DF2's tests of this slab with Cl, CO and an adatom, a finer k-mesh than the energies' moved an energy of adsorption by up to 0.02 eV (0.9%), a wider cell (where the site was the same) by 0.02 eV (0.9%), and more held layers by 0.02 eV (1.2%), where the percentages are of those energies' mean size.", "method": "Plane-wave PAW DFT in our DFT code. rev-vdW-DF2 made the structures and vibrations, from starts that learned potentials proposed, and r²SCAN+rVV10, optB88-vdW and RPBE are single points on those structures. optB88-vdW is close kin to rev-vdW-DF2, so their agreement shows little, and RPBE has no dispersion, so it binds large fragments too weakly. A star marks what is adsorbed. Each fragment is alone in its cell on a clean face, where a film that grows is crowded and rough. Energies are electronic, with no zero-point energy unless they say so. The slab is Al72Ru54, with its lowest 72 atoms held, in a cell of 1.61 nm² by 30 Å, with a dipole correction. Its k-mesh is 2×2 shifted for structures and 3×3 for energies, which are extrapolated from a Gaussian smearing of 0.2 eV. Each energy had a search for lower electronic states. rev-vdW-DF2's also tested for a magnet, and the other methods have spin only where it found one. Wavenumbers are with the slab held still, so by the reduced mass the stretch of a bond to one of its atoms is too low, by up to about half where that atom is much the lighter. Reactants and products are each at their lowest found, and apart, from runs that aren't among those timed here. Atoms count as bonded within 1.22 times the sum of their covalent radii plus 0.1 Å, and hollows of different stacking aren't told apart.", "search": "The learned potential PET-MAD began 18 scans and 40 guesses with the bonds half made, and refined the lowest, which it also tried at 24 other places. Another learned potential climbed from 32 copies of the lowest tops. DFT tried 4 of the lowest paths, and a lower one may exist. Moves between sites and conformers are taken to be faster than the step. One calculator jumped between all these structures, which is the likely cause of any warning on its trajectory's energy.", "known_errors": ["Against 15 barriers of small molecules on Ru, Rh, Ir and NiAl, derived from measurements (three are those of functionals that match molecular beams, one of them RPBE), the mean absolute error was 0.41 eV (46% of the mean size) in rev-vdW-DF2, 0.50 (55%) in r²SCAN+rVV10, 0.35 (39%) in optB88-vdW and 0.16 (18%) in RPBE. On average rev-vdW-DF2 put the 7 from the gas 0.56 eV (77%) too low, the 5 splittings on the surface 0.29 eV (31%) too low and the 3 recombinations 0.28 eV (22%) too high. In rev-vdW-DF2, 29 differences between them of over 0.2 eV (0.87 on average) were 58% off, and 86% had the right sign. So rev-vdW-DF2 missed our pass mark (0.2 eV and 25%, with differences under 50% off and 85% right in sign). RPBE met it. Trends between faces are barely tested. No measured case had a halogen, a precursor or a large ligand, or was on Mo or a silicide.", "In all 26 whole reactions that were checked against tabulated enthalpies (of metal halides, carbonyls and RuO₄), all four methods put the way from the gaseous precursor to the film too far uphill, by a mean 1.6 to 1.9 eV a molecule (47% to 57% of the mean size). Their spread doesn't show this error, and how it's shared among the steps is unknown.", "A random 162 steps were searched again on PET-MAD alone, about three times as hard and from another seed. In rev-vdW-DF2 its top was over 0.1 eV lower (about 14% of a typical barrier) in 24, and that much higher in 11. Only 10 of the lower ones were converged saddles that lead to the products, and those were at most 0.5 eV lower.", "As a test of the program alone, VASP made r²SCAN+rVV10 single points on the same structures for 1099 steps of smaller fragments without spin. Its barriers differed from our DFT code's by a mean 0.004 eV (0.6% of their mean size), and by at most 0.03."], "outcome": "On the lowest proposed path DFT couldn't converge this step's saddle, so the barrier is only an estimate, which may be too high or too low. The top is no stationary point: DFT relaxed it with its reacting coordinates held where PET-MAD's path was highest, and with springs on any other bond within the adsorbate that was about to part. Its distances from the slab were held too, as a first relaxation slid away from that point or was otherwise unsound. ", "reaction_energy_eV": {"rev-vdW-DF2": -0.32, "r²SCAN+rVV10": -0.29, "optB88-vdW": -0.2, "RPBE": -0.27, "range": "0.12 eV, 44% of their mean size (0.12 eV without RPBE)", "signs": "agree"}, "in_rev-vdW-DF2": {"apart": {"Al(CH3CH(CH2)CH3)3F*": "F to 1 Al", "Al(CH3CH(CH2)CH3)2F*": "Al to 4 Al and 1 Ru; C to 1 Al; F to 1 Al", "CH3CH(CH2)CH3*": "C to 1 Al"}, "at_the_top": {"bonds_to_the_slab_Å": {"C2–Al(s)": [2.03], "F41–Al(s)": [1.91]}, "own_bonds_Å": {"C2–C5": 1.54, "C5–C7": 1.53, "C5–C11": 1.53, "Al1–C15": 1.95, "C15–C18": 1.54, "C18–C20": 1.53, "C18–C24": 1.53, "Al1–C28": 1.95, "C28–C31": 1.54, "C31–C33": 1.53, "C31–C37": 1.53, "Al1–F41": 1.75}, "bader_charge_e": -1.08, "bader_charges_e": {"Al1": 2.25, "C2": -0.61, "C5": 0.07, "C7": 0.03, "C11": 0.01, "C15": -0.74, "C18": 0.09, "C20": 0.02, "C24": 0.02, "C28": -0.71, "C31": 0.09, "C33": 0.03, "C37": 0.02, "F41": -0.99}, "work_function_eV": {"clean": 3.39, "with_it": 2.94}, "largest_move_of_a_slab_atom_Å": 0.29, "wavenumbers_cm-1": "53i 16 29 38 48 50 58 59 63 68 78 90 91 102 122 142 155 168 210 244 245 248 252 256 274 282 311 318 339 376 379 395 404 407 419 556 572 599 615 643 666 710 800 808 812 883 898 903 932 933 936 937 938 943 987 989 992 1012 1036 1060 1112 1139 1149 1150 1152 1165 1169 1185 1186 1259 1283 1300 1305 1310 1314 1332 1348 1352 1353 1368 1371 1386 1390 1395 1423 1427 1429 1430 1437 1440 1442 1445 1449 1451 1452 1455 2621 2806 2866 2880 2884 2894 2903 2905 2907 2908 2912 2912 2915 2924 2929 2961 2965 2969 2971 2976 2977 2984 2985 2990 2995 2997 2998", "structure_Å": "Al1 0.00 0.00 3.25; C2 -3.16 -2.11 2.30; H3 -2.15 -2.52 2.53; H4 -3.20 -1.11 2.78; C5 -4.23 -3.00 2.93; H6 -4.53 -3.79 2.18; C7 -3.74 -3.79 4.15; H8 -2.87 -4.42 3.88; H9 -3.42 -3.09 4.94; H10 -4.52 -4.44 4.56; C11 -5.49 -2.21 3.27; H12 -5.85 -1.64 2.40; H13 -6.31 -2.87 3.62; H14 -5.27 -1.49 4.08; C15 1.07 -1.61 3.00; H16 0.50 -2.26 2.30; H17 2.01 -1.34 2.48; C18 1.40 -2.44 4.26; H19 1.92 -1.78 4.98; C20 2.34 -3.60 3.92; H21 3.29 -3.24 3.49; H22 2.58 -4.20 4.81; H23 1.87 -4.27 3.18; C24 0.12 -2.95 4.91; H25 0.33 -3.51 5.84; H26 -0.42 -3.63 4.22; H27 -0.57 -2.13 5.17; C28 -0.29 1.24 4.73; H29 -1.30 1.03 5.13; H30 -0.35 2.26 4.32; C31 0.76 1.18 5.85; H32 0.78 0.16 6.27; C33 0.40 2.15 6.98; H34 0.38 3.18 6.61; H35 -0.59 1.92 7.39; H36 1.13 2.10 7.80; C37 2.16 1.49 5.31; H38 2.19 2.50 4.87; H39 2.92 1.45 6.10; H40 2.47 0.78 4.52; F41 -1.18 0.27 2.00; Al(s) -3.21 -1.92 0.29; Al(s) -1.11 0.20 0.09"}}, "notes": ["Whatever has over nine atoms other than H is in a wider cell than the rest. Each energy is taken against its own cell's clean slab."], "run_times": ["a search for a fragment's poses with the learned potential PET-MAD (167 atoms): 3,153 s on 16 vCPUs (Intel Xeon).", "a search for a step's saddles with the learned potential PET-MAD (167 atoms): 5,410 s on 16 vCPUs (Intel Xeon).", "rev-vdW-DF2 search for a saddle and its ends in our DFT code, with the learned potential PET-MAD choosing the steps, 3 runs (167 atoms): 2,617 to 13,208 s each on 16 vCPUs (Intel Xeon).", "rev-vdW-DF2 relaxation of a slab in our DFT code (126 atoms): 84 s on 16 vCPUs (AMD EPYC).", "rev-vdW-DF2 single point on a slab in our DFT code, with a search for lower electronic states, 3 runs (126 to 167 atoms): 59 to 1,013 s each on 16 vCPUs (AMD EPYC, Intel Xeon).", "r²SCAN+rVV10 single point on a slab in our DFT code, with a search for lower electronic states, 2 runs (126 to 167 atoms): 273 to 381 s each on 16 vCPUs (AMD EPYC).", "optB88-vdW single point on a slab in our DFT code, with a search for lower electronic states, 2 runs (126 to 167 atoms): 100 to 349 s each on 16 vCPUs (AMD EPYC, Intel Xeon).", "RPBE single point on a slab in our DFT code, with a search for lower electronic states, 2 runs (126 to 167 atoms): 68 to 220 s each on 16 vCPUs (AMD EPYC, Intel Xeon).", "searches for saddles and their ends with a learned potential, and not DFT (167 atoms): 68 s on one shared H100.", "rev-vdW-DF2 relaxation of a held top in our DFT code, with the learned potential PET-MAD choosing the steps, 2 runs (167 atoms): 102 to 236 s each on 16 vCPUs (AMD EPYC).", "rev-vdW-DF2 force constants of an adsorbate by finite differences in our DFT code, 7 runs (167 atoms): 1,287 to 3,768 s each on 16 vCPUs (AMD EPYC, Intel Xeon)."]}